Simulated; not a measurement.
{"formula": "BiIn2GaS6", "space_group": "P2_1/m", "property": "point defect", "of": {"defect": "Mg on In's site", "site": ["In", "2e", 0.2401, 0.25, 0.7764]}, "method": {"name": "r²SCAN+rVV10 supercell at one k-point, searched from several starting structures in PBEsol, corrected for its size, and set against HSE06's band edges", "program": "VASP 6.6.1, with our DFT code for the band edges and the permittivity, and pydefect 0.10.1 for the correction", "known_error": "Twenty-four acceptors' levels were 0.26 eV from measured ones on average, and mostly too deep, and localised holes were up to 0.8 eV too deep; formation energies were 0.5 eV off for Schottky and Frenkel pairs, nearly all in halides, and a like calculation of neutral oxygen vacancies was 0.8 eV off."}, "notes": ["Only the nearest neighbours are listed, so longer bonds may be left out. In such a compound of Bi, HSE06's gap may be too wide as well as too narrow, and the levels' depths err with it. The edges' error also passes into the formation energies of charged states, and of those with a shallow or localised carrier.", "The remaining notes are on the crystal's structure and ground state.", "Without spin–orbit coupling, the gap in r²SCAN+rVV10 of a compound of Pb, Bi or Po can be far wider than the real one, as it is in PbTe and Bi₂Te₃.", "With spin–orbit coupling a gap in r²SCAN+rVV10 is usually too narrow, so it needn't be nearer the real one than the gap without."], "caution": "Some of these results are doubtful; see the notes after them.", "structure": {"cell": {"a": 11.186, "b": 3.8, "c": 12.283, "beta": 116.81}, "sites": [["Bi", "2e", 0.0936, 0.25, 0.388], ["In", "2e", 0.2401, 0.25, 0.7764], ["In", "2e", 0.4498, 0.25, 0.3563], ["Ga", "2e", 0.6666, 0.25, 0.9058], ["S", "2e", 0.0109, 0.25, 0.7803], ["S", "2e", 0.2381, 0.25, 0.1309], ["S", "2e", 0.4584, 0.25, 0.7336], ["S", "2e", 0.6418, 0.25, 0.0769], ["S", "2e", 0.656, 0.25, 0.5688], ["S", "2e", 0.8593, 0.25, 0.396]], "relaxed_in": "r²SCAN+rVV10", "starting_structure": "a calculated one from the Materials Project"}, "values": {"host_band_gap_eV": 2.72, "stable_charges": [0, -1], "further_charges_may_be_stable": true, "transition_levels": [{"charges": "0/-1", "above_valence_band_eV": 0.38, "below_conduction_band_eV": 2.34}], "formation_energy_with_fermi_level_at_valence_band_top_eV": {"0": 1.18, "-1": 1.56}, "formation_energy_with_fermi_level_in_mid_gap_eV": 0.2, "growth_for_these_energies": {"favours_the_defect": "most", "chemical_potentials_from_elements_at_0_K_eV": {"Mg": -3.46, "In": -1.96}, "in_equilibrium_with": ["elemental S", "solid BiInS₃ (structure by analogy)", "solid MgGa₂S₄ from the Materials Project", "solid MgIn₂S₄ from the Materials Project"]}, "unpaired_electrons": {"0": 1, "-1": 0}}, "ground_state": {"method": "r²SCAN+rVV10", "program": "our DFT code", "energy_above_hull_meV_per_atom": 0, "magnetic_order": "none"}, "notes_on_the_results": {"notes": ["Charges from +1 to −1 were calculated, in a supercell of 60 atoms whose images lie 11.2 Å apart. There, at one mean-value k-point, away from Γ, VASP relaxed nine defect structures with PBEsol, and then, with r²SCAN+rVV10, the best at each charge that the defect held. A relaxation stops, often at its first step in the second functional, once it is predicted to gain under 4 meV more in the first or 8 meV in the second, and that gain is counted. One that runs out of steps may have up to 50 meV left. The size correction (after Kumagai and Oba) uses a static permittivity of 13 to 25 by axis. Of two sites it is on the one that is lowest at a charge of −1, by 0.12 eV in PBEsol. Its other charges were started only there, and on another site its levels may differ.", "Aligned by the mean electrostatic potential, HSE06's valence-band top lies 0.33 eV below r²SCAN+rVV10's, and its conduction-band bottom 0.17 eV above r²SCAN+rVV10's, whose gap is 2.22 eV with the supercell's settings. These values leave out spin–orbit coupling, which narrows the ground state's gap by 0.31 eV. Unless it is said below, a deep level stays put while those edges move, so its depth changes by that edge's shift.", "At the level (0/−1) the hole is localised on a single S (one with 1 Ga, 1 In and 1 Mg neighbours), though it is at the point of spreading. Its energy is taken from the orbital that it empties, in the distorted cell with that orbital filled, since r²SCAN would spread it out, and moves with the valence-band top from r²SCAN to HSE06. In our tests holes that spread this far over their neighbours came out 0.2 to 0.3 eV too deep in a cell of the usual size. It isn't known whether the defect can turn positive, since no starting structure put a second hole into the first one's distortion.", "At a charge of −1, it has 6 S at 2.49 to 2.68 Å, where In had 6 S at 2.54 to 2.72 Å. At a charge of 0 the defect has the localised hole. 51% of its orbital is on one S, with 8% on another S nearby. The first S's bond to Ga, of 2.22 Å, lengthens by 0.06 Å, its bond to Mg, of 2.50 Å, lengthens by 0.11 Å, and its bond to In, of 2.51 Å, lengthens by 0.12 Å. The S moves 0.23 Å relative to those neighbours.", "The following capture's numbers are only for information, and aren't settled, since the carrier is loosely trapped, and in GaN such a one's emission came out 0.8 eV too low. At a charge of 0 the defect can capture an electron from the conduction-band bottom, which frees 2.34 eV. The atoms then move, by 3.3 amu^½ Å in mass-weighted distance, and give 0.51 eV to phonons, so the emission peaks at 1.83 eV. Of that relaxation, 0.16 eV is the correction for the cell's size, mostly for the ions' polarisation beyond it. The motion and its forces are only those within the cell. By the forces that set off that motion, the phonons' mean energy is 27 meV, and so the Huang–Rhys factor is 18. That makes the band 0.28 eV wide at half its height in the cold, and 0.40 eV at 300 K. The two states' parabolas cross 1.7 eV up, which is the classical barrier to capture without light. Any error in HSE06's gap passes into these energies.", "With the Fermi level less than 1.16 eV below the conduction-band bottom its energy is below zero, so it would form until it had pushed the Fermi level back."]}, "run_times": {"this_property": ["Our DFT code, r²SCAN single point, 2 runs (20 atoms): 8 s (24 k-points) and 22 s (84 k-points) on 4 vCPUs (AMD EPYC 9R45).", "Our DFT code, r²SCAN single point with band energies, 5 runs (20 atoms): from 17 s (24 k-points, bands at 45 k-points) to 27 s (24 k-points, bands at 57 k-points) on 4 vCPUs, summing to 1.8 min.", "Our DFT code, HSE06 single point with band energies (20 atoms, 20 k-points, bands at 5 k-points): 2.4 min on 32 vCPUs (AMD EPYC).", "Our DFT code, r²SCAN DFPT Γ-point phonons, permittivity and Born charges with their ground state (20 atoms, 40 k-points, further k-points of its own for the field's response): 2.2 min on 16 vCPUs (Intel Xeon).", "pydefect, finite-size charge corrections, 19 runs: 2 to 4 s each on 4 vCPUs, summing to 51 s.", "Its runs, timed or not, include those on the perfect crystal, and any on an element, but not those behind its hull of competing phases."]}}